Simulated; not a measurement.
{"formula": "Mg3FeAl9Si5", "space_group": "P-62m", "property": "Raman spectrum", "method": {"name": "harmonic modes at Γ, from force constants by perturbation theory in r²SCAN", "program": "The DFT code, with our own scripts for the modes and their symmetries", "known_error": "In our tests on 8 metals, half of 23 measured Raman lines were met within 2.1%, but three were 13 to 15% off."}, "notes": ["Only a few kinds of bond are examined in naming a mode's motion, so it may also stretch others.", "The lines' areas aren't calculated.", "The k-points can move a metal's low modes far: in our tests a denser mesh raised one by half in one metal, and made a large imaginary one real in another.", "The remaining notes are on the crystal's structure and ground state.", "r²SCAN puts the magnetic metals Cr, Fe and Co too low in energy beside many of their compounds, so one that has been made can seem unstable, most of all where that element is among its competing phases."], "caution": "Some of these results are doubtful; see the notes after them.", "structure": {"cell": {"a": 6.588, "c": 7.839}, "sites": [["Mg", "3f", 0.4173, 0, 0], ["Fe", "1b", 0, 0, 0.5], ["Al", "3g", 0.3751, 0, 0.5], ["Al", "6i", 0.7507, 0, 0.2784], ["Si", "1a", 0, 0, 0], ["Si", "4h", "1/3", "2/3", 0.2614]], "relaxed_in": "r²SCAN", "starting_structure": "a measured one from the Crystallography Open Database"}, "values": {"lines_allowed_by_symmetry": 22, "strongest_line_cm-1": null, "strongest_line_percent_of_area": null, "strongest_line_efficiency_1e-9_per_cm_per_sr": null, "total_efficiency_1e-9_per_cm_per_sr": null, "lines": [{"frequency_cm-1": 66, "symmetry": "E′", "kinetic_energy_and_motion": "Al 96%; stretches Al–Si"}, {"frequency_cm-1": 127, "symmetry": "E″", "kinetic_energy_and_motion": "Al 78%, Si 22%"}, {"frequency_cm-1": 143, "symmetry": "E′", "kinetic_energy_and_motion": "Mg 53%, Al 23%, Si 21%"}, {"frequency_cm-1": 164, "symmetry": "E′", "kinetic_energy_and_motion": "Mg 85%"}, {"frequency_cm-1": 174, "symmetry": "A1′", "kinetic_energy_and_motion": "Mg 81%"}, {"frequency_cm-1": 182, "symmetry": "E″", "kinetic_energy_and_motion": "Al 60%, Mg 25%"}, {"frequency_cm-1": 195, "symmetry": "E″", "kinetic_energy_and_motion": "Mg 65%, Al 34%"}, {"frequency_cm-1": 209, "symmetry": "E′", "kinetic_energy_and_motion": "Al 66%, Si 27%"}, {"frequency_cm-1": 213, "symmetry": "A1′", "kinetic_energy_and_motion": "Al 81%"}, {"frequency_cm-1": 232, "symmetry": "E″", "kinetic_energy_and_motion": "Al 65%, Si 30%"}, {"frequency_cm-1": 233, "symmetry": "A1′", "kinetic_energy_and_motion": "Si 72%, Al 23%"}, {"frequency_cm-1": 236, "symmetry": "E′", "kinetic_energy_and_motion": "Al 68%, Si 16%, Fe 15%"}, {"frequency_cm-1": 260, "symmetry": "E′", "kinetic_energy_and_motion": "Si 57%, Mg 34%"}, {"frequency_cm-1": 269, "symmetry": "E″", "kinetic_energy_and_motion": "Al 55%, Si 43%"}, {"frequency_cm-1": 280, "symmetry": "A1′", "kinetic_energy_and_motion": "Al 92%"}, {"frequency_cm-1": 283, "symmetry": "E′", "kinetic_energy_and_motion": "Al 47%, Si 29%, Fe 21%"}, {"frequency_cm-1": 322, "symmetry": "E′", "kinetic_energy_and_motion": "Fe 37%, Si 33%, Al 30%"}, {"frequency_cm-1": 359, "symmetry": "E″", "kinetic_energy_and_motion": "Al 53%, Si 47%; stretches Al–Si"}, {"frequency_cm-1": 368, "symmetry": "E′", "kinetic_energy_and_motion": "Al 55%, Si 38%; stretches Al–Si"}, {"frequency_cm-1": 380, "symmetry": "A1′", "kinetic_energy_and_motion": "Al 98%"}, {"frequency_cm-1": 385, "symmetry": "E′", "kinetic_energy_and_motion": "Al 54%, Si 40%; stretches Al–Si"}, {"frequency_cm-1": 389, "symmetry": "E″", "kinetic_energy_and_motion": "Al 55%, Si 43%; stretches Al–Si"}], "optical_modes_by_where_symmetry_allows_them": {"Raman": "5A1′ + 7E″", "infrared": "6A2″", "Raman and infrared": "10E′", "neither Raman nor infrared": "2A1″ + 4A2′"}}, "ground_state": {"method": "r²SCAN", "program": "dft", "energy_above_hull_meV_per_atom": 32, "magnetic_order": "none"}, "notes_on_the_results": {"notes": ["In r²SCAN the crystal has no gap, so any laser would be in resonance.", "A separate calculation of its harmonic spectrum, by frozen waves, found no imaginary mode at its own wavevectors."]}, "run_times": {"this_property": ["r²SCAN DFPT Γ-point phonons with their ground state (18 atoms, 448 k-points): 22 min on 16 vCPUs (AMD EPYC)."]}}